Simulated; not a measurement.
{"formula": "SrCaFe(PO4)2", "space_group": "P-1", "property": "electronic permittivity and Born charges", "method": {"name": "HSE06 perturbation theory, with the ions held, on the structure from r²SCAN+U (U = 2.5 eV on Fe), in its magnetic order", "program": "dft", "known_error": "In our tests of HSE06 on 15 magnetic insulators, beside four in which it gave no value or didn't finish, the electronic permittivity was typically 6% from the measured one, and no crystal's mean error was much over 10%, except in two compounds of Eu, whose values were 20 and 51% too high."}, "notes": ["The indices and the reflectance, at normal incidence, hold well below the gap and above the vibrations, and the polarisability is by Clausius and Mossotti's relation. A single permittivity is a mean over directions, and the single index and the reflectance follow from the mean electronic permittivity. The principal indices are listed lowest first, and the birefringence is their spread.", "Tensors have x along a and y in the plane of a and b, and a Born tensor is that of the atom at its site's listed position, with a row for each direction of the field. An element's sites are numbered in the structure's order.", "The structure's stability wasn't tested in HSE06.", "The remaining notes are on the crystal's structure and ground state.", "In our tests on oxides, the gap in r²SCAN with a U missed measured ones by 0.5 eV on average, and was about as often too wide as too narrow.", "r²SCAN+U can choose the wrong magnetic order, or give one to a crystal that really has none."], "caution": "The crystal's structure or ground state is in some doubt; see the notes after the results.", "structure": {"cell": {"a": 5.628, "b": 6.863, "c": 9.485, "alpha": 109.29, "beta": 101.3, "gamma": 98.47}, "sites": [["Sr", "2i", 0.2336, 0.1928, 0.438], ["Ca", "2i", 0.4858, 0.5826, 0.8378], ["Fe", "2i", 0.1296, 0.8405, 0.0582], ["P", "2i", 0.1164, 0.5843, 0.2813], ["P", "2i", 0.3398, 0.0362, 0.797], ["O", "2i", 0.079, 0.4166, 0.1155], ["O", "2i", 0.1104, 0.4573, 0.658], ["O", "2i", 0.128, 0.963, 0.865], ["O", "2i", 0.1589, 0.8035, 0.2702], ["O", "2i", 0.2384, 0.001, 0.628], ["O", "2i", 0.353, 0.5547, 0.3785], ["O", "2i", 0.4534, 0.0906, 0.1864], ["O", "2i", 0.4706, 0.271, 0.8999]], "relaxed_in": "r²SCAN+U (U = 2.5 eV on Fe)", "starting_structure": "a calculated one from the Materials Project"}, "values": {"electronic_permittivity": 2.81, "refractive_index": 1.67, "principal_refractive_indices": [1.662, 1.672, 1.69], "birefringence": 0.028, "reflectance_below_the_gap": 0.064, "electronic_polarisability_Å3_per_formula_unit": 14.8, "electronic_permittivity_tensor": [[2.84, 0.02, 0.02], [0.02, 2.77, 0.01], [0.02, 0.01, 2.8]], "born_charges_e": [{"site": "Sr", "mean": 2.62, "tensor": [[2.42, 0.07, -0.03], [0.07, 2.55, 0.18], [0.04, 0.12, 2.89]]}, {"site": "Ca", "mean": 2.38, "tensor": [[2.5, -0.12, 0.02], [-0.03, 2.49, 0.12], [-0.03, 0.05, 2.15]]}, {"site": "Fe", "mean": 2.3, "tensor": [[2.25, 0.17, 0.17], [0.18, 2.23, -0.18], [0.22, 0.1, 2.43]]}, {"site": "P1", "mean": 3.43, "tensor": [[3.47, 0.01, -0.03], [-0.18, 3.58, 0.23], [-0.13, -0.16, 3.24]]}, {"site": "P2", "mean": 3.43, "tensor": [[3.81, 0.2, 0.16], [0.15, 3.09, -0.05], [0.04, -0.11, 3.4]]}, {"site": "O1", "mean": -1.82, "tensor": [[-1.5, -0.06, -0.08], [-0.02, -1.6, -0.81], [-0.02, -0.64, -2.35]]}, {"site": "O2", "mean": -1.73, "tensor": [[-2.33, -0.23, 0.25], [-0.19, -1.31, -0.08], [0.33, 0.02, -1.54]]}, {"site": "O3", "mean": -1.8, "tensor": [[-2.25, -0.35, 0.44], [-0.3, -1.58, 0.41], [0.4, 0.29, -1.58]]}, {"site": "O4", "mean": -1.76, "tensor": [[-1.19, -0.06, 0.11], [-0.02, -2.6, 0.2], [0.06, 0.19, -1.48]]}, {"site": "O5", "mean": -1.69, "tensor": [[-1.41, -0.06, -0.23], [-0.07, -1.31, 0.35], [-0.2, 0.37, -2.35]]}, {"site": "O6", "mean": -1.78, "tensor": [[-2.04, 0.19, -0.42], [0.21, -1.52, 0.08], [-0.46, 0.2, -1.77]]}, {"site": "O7", "mean": -1.82, "tensor": [[-2.19, 0.34, -0.17], [0.31, -1.94, 0.02], [-0.14, -0.02, -1.31]]}, {"site": "O8", "mean": -1.78, "tensor": [[-1.54, -0.1, -0.2], [-0.11, -2.08, -0.46], [-0.1, -0.42, -1.73]]}]}, "ground_state": {"method": "r²SCAN+U", "program": "dft", "energy_above_hull_meV_per_atom": 15, "magnetic_order": "antiferromagnetic"}, "notes_on_the_results": {"notes": ["The remaining notes are on the crystal's structure and ground state.", "The lowest calculated mixture of competing phases rests on the fitted energy of Fe, with which that metal's compounds are usually off by 0.1 eV for each of its atoms, and seldom by over 0.3. Alloys and other metal-rich compounds of Fe are left out in r²SCAN+U, and one of them might lower the mixture."]}, "run_times": {"this_property": ["HSE06 single point (52 atoms, 8 k-points, spin-polarised): 25 min on 16 vCPUs (Intel Xeon).", "HSE06 DFPT permittivity and Born charges with their ground state (52 atoms, 8 k-points, further k-points of its own for the field's response, spin-polarised): 22 min on 32 vCPUs (Intel Xeon).", "Together these used 18 vCPU-hours."]}}